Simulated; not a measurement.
{"formula": "C9H11N3S2", "space_group": "P-1", "property": "Bader charges", "method": {"name": "r²SCAN+rVV10, with Bader's analysis of the density", "program": "our DFT code", "known_error": "In our tests on over 100 crystals, our DFT code's and VASP's mean charges of an element differed by 0.01 e in the median, and by about 0.3 e at most, in perchlorates, where our DFT code's match a calculation with all the electrons."}, "notes": ["Sites are numbered by element in the order of the structure's list, and are given only where an element's atoms differ by 0.05 e or more.", "A Bader charge is not an oxidation state: in a salt it's usually smaller, and in an alloy it also counts how the atoms share the space.", "Our own script averages the atoms' charges, and gives any maximum of the density on a bond between two like atoms of a non-metal or metalloid to those atoms.", "The remaining notes are on the crystal's structure and ground state.", "In a crystal of molecules, the gap in r²SCAN+rVV10 was typically 35 to 45% narrower than by G₀W₀ in our tests."], "caution": "The crystal's structure or ground state is in some doubt; see the notes after the results.", "structure": {"cell": {"a": 6.291, "b": 7.264, "c": 12.064, "alpha": 72.61, "beta": 73.39, "gamma": 79.44}, "sites": [["C", "2i", 0.0365, 0.1901, 0.2139], ["C", "2i", 0.0252, 0.7496, 0.0097], ["C", "2i", 0.0627, 0.7042, 0.131], ["C", "2i", 0.1885, 0.185, 0.0094], ["C", "2i", 0.1704, 0.7492, 0.8125], ["C", "2i", 0.2198, 0.1563, 0.1224], ["C", "2i", 0.2871, 0.6209, 0.1517], ["C", "2i", 0.2734, 0.8338, 0.4882], ["C", "2i", 0.2828, 0.2796, 0.5868], ["H", "2i", 0.0387, 0.6074, 0.3573], ["H", "2i", 0.0545, 0.1734, 0.3032], ["H", "2i", 0.1214, 0.8896, 0.4573], ["H", "2i", 0.2848, 0.4683, 0.202], ["H", "2i", 0.2608, 0.6845, 0.542], ["H", "2i", 0.3254, 0.162, 0.9351], ["H", "2i", 0.3174, 0.7219, 0.7433], ["H", "2i", 0.3852, 0.113, 0.1384], ["H", "2i", 0.3384, 0.6967, 0.2041], ["H", "2i", 0.3005, 0.9244, 0.5392], ["H", "2i", 0.4098, 0.6269, 0.0668], ["N", "2i", 0.0966, 0.311, 0.6717], ["N", "2i", 0.1116, 0.2633, 0.7867], ["N", "2i", 0.2022, 0.7188, 0.9216], ["S", "2i", 0.2907, 0.3488, 0.4412], ["S", "2i", 0.4913, 0.8413, 0.3539]], "relaxed_in": "r²SCAN+rVV10", "starting_structure": "a measured one from the Crystallography Open Database"}, "values": {"mean_charges_e": {"C": 0.17, "H": 0.1, "N": -0.98, "S": 0.13}, "charges_of_unlike_sites_e": {"C1": -0.05, "C2": 0.57, "C3": 0.67, "C4": -0.02, "C5": 0.56, "C6": -0.04, "C7": -0.06, "C8": -0.15, "C9": 0.04, "H1": 0.47, "H2": 0.05, "H3": 0.05, "H4": 0.05, "H5": 0.08, "H6": 0.09, "H7": 0.07, "H8": 0.08, "H9": 0.05, "H10": 0.07, "H11": 0.09, "N1": -0.87, "N2": -0.79, "N3": -1.28, "S1": 0.05, "S2": 0.21}, "mean_basin_volumes_Å3": {"C": 9.9, "H": 5.9, "N": 14.5, "S": 26.3}}, "ground_state": {"method": "r²SCAN+rVV10", "program": "our DFT code", "energy_above_hull_meV_per_atom": 233, "magnetic_order": "none"}, "notes_on_the_results": {"notes": ["The remaining notes are on the crystal's structure and ground state.", "The crystal's relaxation moved far from the starting structure.", "Its volume ends 8% smaller and its cell's b ends 11% shorter than in the measured structure from which it began. The calculation leaves out thermal and zero-point expansion."]}, "run_times": {"this_property": ["Our DFT code, r²SCAN+rVV10 single point with Bader charges (50 atoms, 90 k-points): 41 s on 16 vCPUs (AMD EPYC)."]}}